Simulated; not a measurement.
{"material": "amorphous SiO₂/largely crystalline HfO₂ with an oxide layer of 75% Mo and 25% In", "family": "dipole layers between amorphous silica and largely crystalline hafnia", "design": {"dopant": "Mo", "codopant": "In", "share": 25}, "added_cations_1e14_per_cm2": {"In": 1.81, "Mo": 5.44}, "method": "Learned potentials made this structure. NEP89 quenched the two films, and PET-MAD relaxed them, and then, with every mass set to 25 u, melted the middle of the stack at 5000 K, held it at 3200 K for 4.5 ps, cooled it to 1400 K in 9 ps and then to 100 K, and relaxed it. r²SCAN at 500 eV (PAW, Γ point, dipole correction) then relaxed it for up to 12 steps, towards 0.12 eV/Å. Atoms tagged 0 stayed where the potentials put them, and those tagged 2 moved as one body. The undoped stacks' and crystalline oxides' values were calculated beforehand in the DFT code, with the same PAW files. A threshold shift is the vacuum step of a blank, which is the same stack with a layer of HfO₂, less this stack's.", "check_against_measurements": "This method missed its check: for six elements, differences between mean shifts were 0.32 V off, where 0.25 was allowed and predicting no change gives 0.44. That supports a large change's direction, and not its size. The other quantities are unchecked. No measured shift was compared for In. No measured shift was compared for Mo.", "limits": "There is no silicon channel, gate metal or fixed charge, and the layer was put at the interface by hand. The potentials have no explicit long-range electrostatics. PET-MAD's energies favour large dipoles more than r²SCAN's do, so it probably exaggerates differences between layers. The slab's free faces can set its gap. The melt's height is fixed by an assumed volume for each oxide, which the added thickness mostly repeats.", "note": "This is one small glass. Its step scatters from glass to glass by 0.6 to 1.2 V, depending on the layer, so only the mean of many is a prediction. A state's shares are as the DFT code divides it among the atoms, and another division would give other shares.", "zero_of_the_shifts": "The blank only adds HfO₂ to HfO₂, which should shift nothing, yet its vacuum step lies 0.26 ± 0.05 V from that of the stack with no layer, for an unknown cause. So the zero of these shifts is unsure by about that much, and those from the blank were mostly more negative than the measured ones.", "threshold_shift_of_all_cells_V": {"mean": -0.289, "standard_error": 0.073, "cells": 125, "mean_from_the_stack_with_no_layer": -0.028}, "r2SCAN": {"vacuum_step_hafnia_less_silica_eV": 0.102, "slab_gap_eV": 2.296, "highest_filled_state_shares": {"O": 0.95, "Si": 0.0, "Hf": 0.05, "Mo": 0.0, "In": 0.0}, "lowest_empty_state_shares": {"O": 0.39, "Si": 0.0, "Hf": 0.04, "Mo": 0.51, "In": 0.05}, "threshold_shift_V": -1.454, "largest_force_left_eV_per_angstrom": 0.071, "dopants": {"In": {"effective_coordination_number": 4.56, "oxygen_bond_angstrom": 2.136, "share_of_its_oxygens_on_Si": 0.22, "share_of_its_oxygens_on_Hf": 0.67}, "Mo": {"effective_coordination_number": 3.9, "oxygen_bond_angstrom": 1.783, "share_of_its_oxygens_on_Si": 0.12, "share_of_its_oxygens_on_Hf": 0.62}}, "Si_O_Si_bridges": 46, "oxygens_on_one_Si": 4, "O_O_bonds": 0}, "structure_from_the_learned_potentials": {"cell_angstrom": [10.5, 10.5, 30.0], "elements": "O O O O Si O O Si O Si O Si O O O O O Si Si O O Si Si Si O Si O O O Si O O O Si Si O O O Si O Si O O Si O Si O O Si O O O O O Si O O O O O O Si O Si Si O O O Si O O Si O O Hf O O O O O Hf O Hf Hf O O O Hf Hf O Hf Hf O O Hf Hf O O O O O O O O O Hf O O Hf Hf O O O O O O O Hf O O O Hf Hf Hf O Hf Hf O O O Hf O O O Hf O O O Hf O Hf O Hf O O Mo O In Mo O O O O In Mo O Mo O O O O Mo O O Mo O O O O O O O O", "tags": "11101010110011101010101001111111010100000111000000000001100111001111000111221212221211212222211111112212122121221211212111211122221221122111212211111111111111111111111111111", "positions_angstrom": [[2.842, 5.629, 11.357], [7.736, 8.2, 9.678], [9.634, 1.964, 11.958], [5.884, 2.443, 5.437], [0.57, 1.484, 11.426], [0.564, 1.267, 5.352], [7.006, 2.298, 12.14], [8.22, 1.629, 8.237], [8.93, 5.996, 9.193], [4.027, 5.27, 10.283], [4.979, 0.571, 7.203], [3.121, 4.092, 7.62], [3.16, 1.408, 14.261], [0.481, 9.151, 9.674], [1.329, 6.7, 9.445], [8.508, 2.124, 5.198], [9.223, 9.116, 11.662], [9.2, 8.319, 5.814], [1.556, 8.208, 8.917], [8.0, 7.351, 5.208], [5.538, 1.118, 9.722], [5.835, 0.018, 8.456], [8.016, 8.121, 11.276], [1.862, 1.843, 8.714], [3.276, 1.653, 5.568], [4.409, 7.842, 8.974], [8.321, 1.896, 9.79], [3.25, 4.966, 8.927], [0.179, 5.263, 11.188], [1.392, 6.321, 11.028], [8.355, 4.152, 11.021], [1.066, 7.73, 11.811], [7.012, 6.582, 7.486], [9.139, 5.499, 10.727], [3.934, 6.487, 6.107], [3.056, 8.605, 9.43], [9.583, 1.3, 7.434], [5.411, 6.386, 5.413], [4.66, 1.943, 6.387], [0.157, 7.94, 5.165], [6.974, 6.236, 5.884], [0.907, 10.46, 11.879], [3.16, 2.008, 9.666], [8.303, 2.561, 11.257], [1.915, 0.639, 7.623], [9.534, 1.0, 5.831], [1.792, 3.168, 7.752], [2.84, 7.321, 5.248], [8.152, 7.243, 8.446], [7.395, 0.229, 8.049], [2.162, 9.77, 5.362], [4.149, 7.168, 7.549], [7.429, 4.682, 5.566], [3.195, 5.057, 6.332], [1.643, 8.293, 5.745], [4.3, 2.059, 12.036], [4.874, 6.658, 10.029], [9.048, 9.944, 5.563], [7.467, 2.858, 7.479], [8.472, 6.627, 11.686], [4.916, 3.888, 10.522], [3.006, 2.384, 13.017], [4.41, 3.12, 7.476], [1.981, 0.748, 5.977], [4.569, 2.233, 10.4], [0.679, 1.682, 9.81], [5.497, 9.017, 8.84], [1.655, 2.395, 12.187], [7.337, 3.072, 5.871], [9.196, 7.953, 7.417], [1.437, 8.235, 7.342], [0.308, 9.083, 11.298], [6.149, 7.57, 14.933], [3.206, 2.217, 16.855], [2.259, 0.296, 24.407], [0.506, 6.694, 24.831], [5.911, 1.386, 16.801], [2.262, 9.542, 22.823], [0.274, 0.246, 20.607], [5.76, 9.55, 22.819], [9.258, 0.297, 24.405], [5.759, 7.023, 23.02], [9.257, 9.213, 20.705], [5.759, 0.3, 24.403], [5.654, 7.339, 19.183], [7.338, 2.498, 18.603], [5.759, 1.773, 23.013], [7.242, 0.541, 18.12], [7.51, 8.136, 23.303], [7.51, 4.254, 24.776], [5.758, 5.549, 24.408], [0.51, 2.882, 23.305], [4.01, 4.253, 24.78], [9.084, 6.784, 20.23], [5.527, 9.096, 20.235], [10.024, 3.973, 17.49], [4.041, 7.845, 13.139], [9.803, 8.642, 18.726], [5.513, 3.077, 15.105], [0.542, 8.195, 21.113], [0.509, 4.252, 24.776], [9.26, 7.018, 23.01], [0.893, 5.486, 20.604], [7.512, 6.696, 24.83], [7.368, 8.601, 21.123], [7.51, 2.886, 23.302], [2.259, 7.015, 23.017], [8.454, 0.294, 19.74], [4.008, 8.134, 23.307], [8.478, 4.95, 20.897], [7.509, 9.504, 24.778], [0.507, 9.502, 24.774], [5.84, 0.642, 19.86], [2.259, 1.765, 23.015], [4.126, 2.956, 21.192], [4.111, 7.722, 16.907], [4.007, 6.695, 24.835], [5.055, 5.462, 19.243], [9.26, 1.768, 23.015], [5.96, 5.509, 17.293], [5.061, 3.486, 18.641], [2.342, 3.768, 20.562], [4.008, 2.886, 23.305], [2.689, 8.944, 17.456], [1.563, 3.735, 18.57], [9.637, 1.944, 20.118], [2.258, 5.546, 24.408], [5.758, 4.301, 22.821], [4.008, 1.445, 24.831], [4.01, 9.504, 24.78], [6.398, 3.509, 16.98], [7.508, 1.447, 24.828], [9.256, 9.546, 22.82], [7.813, 2.789, 21.186], [5.934, 2.589, 20.274], [9.26, 4.295, 22.819], [0.509, 1.443, 24.834], [6.594, 4.891, 20.351], [6.021, 7.54, 17.078], [2.983, 5.478, 16.07], [9.259, 5.548, 24.402], [3.956, 8.482, 21.241], [0.51, 8.132, 23.302], [2.261, 4.294, 22.824], [5.726, 5.593, 12.864], [0.39, 6.747, 19.547], [10.459, 5.967, 17.978], [5.811, 3.544, 13.156], [5.634, 7.346, 13.267], [0.537, 2.912, 21.214], [1.132, 5.89, 14.103], [8.77, 10.394, 16.767], [0.776, 3.701, 15.859], [2.178, 9.686, 20.662], [1.946, 1.914, 18.016], [8.294, 3.921, 16.569], [9.536, 8.786, 16.965], [9.33, 4.038, 19.457], [10.303, 2.04, 18.173], [3.829, 10.158, 16.14], [2.593, 1.675, 19.638], [4.663, 1.007, 15.409], [1.506, 0.214, 17.578], [3.58, 9.648, 19.05], [2.009, 4.703, 14.932], [6.41, 9.281, 18.04], [3.203, 3.885, 13.621], [5.68, 0.284, 14.282], [0.634, 8.511, 16.285], [8.291, 7.617, 16.55], [1.761, 7.717, 18.872], [6.658, 8.422, 12.113], [3.356, 5.393, 20.092]]}, "structure_after_r2SCAN": {"cell_angstrom": [10.5, 10.5, 30.0], "elements": "O O O O Si O O Si O Si O Si O O O O O Si Si O O Si Si Si O Si O O O Si O O O Si Si O O O Si O Si O O Si O Si O O Si O O O O O Si O O O O O O Si O Si Si O O O Si O O Si O O Hf O O O O O Hf O Hf Hf O O O Hf Hf O Hf Hf O O Hf Hf O O O O O O O O O Hf O O Hf Hf O O O O O O O Hf O O O Hf Hf Hf O Hf Hf O O O Hf O O O Hf O O O Hf O Hf O Hf O O Mo O In Mo O O O O In Mo O Mo O O O O Mo O O Mo O O O O O O O O", "tags": "11101010110011101010101001111111010100000111000000000001100111001111000111221212221211212222211111112212122121221211212111211122221221122111212211111111111111111111111111111", "positions_angstrom": [[2.84, 5.62, 11.373], [7.715, 8.189, 9.67], [9.699, 2.037, 11.967], [5.884, 2.443, 5.437], [0.623, 1.484, 11.48], [0.564, 1.267, 5.352], [7.045, 2.299, 12.138], [8.22, 1.629, 8.237], [8.954, 6.009, 9.18], [4.02, 5.235, 10.305], [4.979, 0.571, 7.203], [3.121, 4.092, 7.62], [3.377, 1.06, 14.239], [0.47, 9.122, 9.67], [1.336, 6.68, 9.447], [8.508, 2.124, 5.198], [9.197, 9.1, 11.649], [9.2, 8.319, 5.814], [1.557, 8.189, 8.92], [8.0, 7.351, 5.208], [5.59, 1.121, 9.684], [5.835, 0.018, 8.456], [7.995, 8.097, 11.268], [1.862, 1.843, 8.714], [3.276, 1.653, 5.568], [4.412, 7.823, 8.986], [8.366, 1.868, 9.792], [3.252, 4.943, 8.94], [0.183, 5.245, 11.189], [1.392, 6.306, 11.035], [8.358, 4.138, 10.95], [1.04, 7.711, 11.813], [7.012, 6.582, 7.486], [9.147, 5.484, 10.709], [3.934, 6.487, 6.107], [3.054, 8.58, 9.443], [9.583, 1.3, 7.434], [5.411, 6.386, 5.413], [4.66, 1.943, 6.387], [0.157, 7.94, 5.165], [6.974, 6.236, 5.884], [0.882, 10.432, 11.879], [3.194, 1.969, 9.61], [8.337, 2.559, 11.254], [1.915, 0.639, 7.623], [9.534, 1.0, 5.831], [1.792, 3.168, 7.752], [2.84, 7.321, 5.248], [8.152, 7.243, 8.446], [7.395, 0.229, 8.049], [2.162, 9.77, 5.362], [4.149, 7.168, 7.549], [7.429, 4.682, 5.566], [3.195, 5.057, 6.332], [1.643, 8.293, 5.745], [4.37, 1.764, 11.945], [4.87, 6.624, 10.026], [9.048, 9.944, 5.563], [7.467, 2.858, 7.479], [8.48, 6.609, 11.668], [4.863, 3.833, 10.578], [3.188, 2.06, 13.03], [4.41, 3.12, 7.476], [1.981, 0.748, 5.977], [4.581, 2.176, 10.382], [0.73, 1.708, 9.861], [5.482, 9.015, 8.832], [1.769, 2.261, 12.315], [7.337, 3.072, 5.871], [9.196, 7.953, 7.417], [1.437, 8.235, 7.342], [0.281, 9.064, 11.293], [6.565, 7.38, 14.916], [3.629, 1.578, 16.828], [2.691, -0.443, 24.322], [0.938, 5.955, 24.746], [6.334, 0.739, 16.633], [2.694, 8.803, 22.738], [0.685, -0.452, 20.532], [6.192, 8.811, 22.734], [9.69, -0.442, 24.32], [6.191, 6.284, 22.935], [9.681, 8.52, 20.608], [6.191, -0.44, 24.319], [6.057, 6.682, 19.116], [7.745, 1.826, 18.537], [6.191, 1.034, 22.929], [7.628, -0.108, 18.031], [7.942, 7.397, 23.218], [7.942, 3.515, 24.691], [6.191, 4.81, 24.323], [0.942, 2.143, 23.22], [4.442, 3.514, 24.695], [9.525, 6.085, 20.138], [5.973, 8.433, 20.189], [10.389, 3.306, 17.43], [4.187, 7.69, 13.495], [10.243, 7.948, 18.639], [5.77, 2.607, 15.124], [0.985, 7.495, 21.006], [0.941, 3.513, 24.692], [9.692, 6.279, 22.926], [1.316, 4.788, 20.495], [7.944, 5.957, 24.745], [7.8, 7.901, 21.033], [7.942, 2.147, 23.218], [2.691, 6.276, 22.932], [8.875, -0.405, 19.626], [4.44, 7.395, 23.222], [8.924, 4.267, 20.842], [7.941, 8.765, 24.693], [0.94, 8.763, 24.689], [6.261, -0.02, 19.792], [2.691, 1.026, 22.931], [4.543, 2.245, 21.117], [4.556, 7.161, 16.75], [4.439, 5.956, 24.75], [5.487, 4.802, 19.202], [9.692, 1.029, 22.931], [6.344, 4.882, 17.221], [5.481, 2.831, 18.591], [2.763, 3.086, 20.504], [4.44, 2.146, 23.22], [3.099, 8.313, 17.351], [1.978, 3.043, 18.498], [10.048, 1.251, 20.032], [2.691, 4.806, 24.324], [6.19, 3.562, 22.736], [4.44, 0.706, 24.746], [4.442, 8.764, 24.695], [6.773, 2.88, 16.934], [7.94, 0.708, 24.744], [9.689, 8.807, 22.735], [8.255, 2.086, 21.107], [6.359, 1.922, 20.223], [9.692, 3.556, 22.734], [0.941, 0.704, 24.75], [7.04, 4.224, 20.289], [6.443, 6.919, 17.045], [3.337, 4.888, 16.268], [9.691, 4.809, 24.318], [4.382, 7.799, 21.147], [0.942, 7.392, 23.217], [2.693, 3.555, 22.739], [5.83, 5.476, 12.922], [0.823, 6.06, 19.437], [10.849, 5.278, 17.876], [5.829, 3.426, 13.277], [5.791, 7.226, 13.356], [0.952, 2.209, 21.124], [1.601, 5.63, 14.293], [9.161, 9.716, 16.701], [1.121, 3.219, 15.738], [2.6, 8.992, 20.595], [2.36, 1.233, 17.984], [8.669, 3.281, 16.512], [9.932, 8.112, 16.884], [9.734, 3.347, 19.384], [10.736, 1.368, 18.084], [4.164, 9.609, 15.979], [3.023, 0.963, 19.586], [4.945, 0.522, 15.324], [1.899, -0.446, 17.476], [3.971, 8.972, 18.952], [2.377, 4.31, 15.01], [6.792, 8.639, 18.01], [3.567, 3.568, 13.6], [5.834, -0.105, 14.036], [1.0, 7.87, 16.152], [8.678, 6.935, 16.489], [2.194, 6.994, 18.72], [6.624, 8.348, 12.086], [3.795, 4.699, 20.06]]}, "run_times": ["melt and quench of 2 cells with the learned potential PET-MAD, 64 runs (173 atoms): 3,303 to 6,552 s each on 4 vCPUs (AMD EPYC).", "r²SCAN relaxation, 128 runs (173 atoms): 122 to 1,024 s each on 16 vCPUs (AMD EPYC, Intel Xeon).", "HSE06 single point, 3 runs (173 atoms): 577 to 1,211 s each on 16 vCPUs (AMD EPYC, Intel Xeon)."]}